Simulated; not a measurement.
{"step": "C2H6* → 2 CH3*", "face": "C54-TiSi₂(111)", "about": "Part of a network of reactions for the thermal atomic layer deposition of TiSi2 on itself. The slab was cut from the crystal at rev-vdW-DF2's lattice (a = 4.805, b = 8.267, c = 8.541 Å), and is 6.9 Å thick, with its lowest 42% of atoms held and Si outermost. In rev-vdW-DF2 it had the lowest surface energy of 26 endings of 9 low-index faces that aren't polar, each in its smallest cell, at chemical potentials midway between those of the film's equilibria with its two neighbouring solids. In rev-vdW-DF2's tests of this slab with Cl, CO and an adatom, a finer k-mesh than the energies' moved an energy of adsorption by up to 0.01 eV (1.1%), a wider cell (where the site was the same) by 0.006 eV (0.5%), and more held layers by 0.04 eV (3.5%), where the percentages are of those energies' mean size. The film is taken to be this form of the crystal, though it may grow in another, or be amorphous.", "method": "Plane-wave PAW DFT in our DFT code. rev-vdW-DF2 made the structures and vibrations, from starts that learned potentials proposed, and r²SCAN+rVV10, optB88-vdW and RPBE are single points on those structures. optB88-vdW is close kin to rev-vdW-DF2, so their agreement shows little, and RPBE has no dispersion, so it binds large fragments too weakly. A star marks what is adsorbed. Each fragment is alone in its cell on a clean face, where a film that grows is crowded and rough. Energies are electronic, with no zero-point energy unless they say so. The slab is Ti24Si48, with its lowest 30 atoms held, in a cell of 1.36 nm² by 25 Å, with a dipole correction. Its k-mesh is 2×2 shifted for structures and 3×3 for energies, which are extrapolated from a Gaussian smearing of 0.2 eV. Each energy had a search for lower electronic states. rev-vdW-DF2's also tested for a magnet, and the other methods have spin only where it found one. Wavenumbers are with the slab held still, so by the reduced mass the stretch of a bond to one of its atoms is too low, by up to about half where that atom is much the lighter. Reactants and products are each at their lowest found, and apart, from runs that aren't among those timed here. Free molecules and solids were relaxed in rev-vdW-DF2 too, in cells and meshes of their own, and each method has one cutoff for them and the slab. Atoms count as bonded within 1.22 times the sum of their covalent radii plus 0.1 Å, and hollows of different stacking aren't told apart.", "search": "The learned potential PET-MAD began 18 scans and 40 guesses with the bonds half made, and refined the lowest, which it also tried at 24 other places. Another learned potential climbed from 32 copies of the lowest tops. DFT tried 3 of the lowest paths, and a lower one may exist. Moves between sites and conformers are taken to be faster than the step. One calculator jumped between all these structures, which is the likely cause of any warning on its trajectory's energy.", "known_errors": ["Against 15 barriers of small molecules on Ru, Rh, Ir and NiAl, derived from measurements (three are those of functionals that match molecular beams, one of them RPBE), the mean absolute error was 0.41 eV (46% of the mean size) in rev-vdW-DF2, 0.50 (55%) in r²SCAN+rVV10, 0.35 (39%) in optB88-vdW and 0.16 (18%) in RPBE. On average rev-vdW-DF2 put the 7 from the gas 0.56 eV (77%) too low, the 5 splittings on the surface 0.29 eV (31%) too low and the 3 recombinations 0.28 eV (22%) too high. In rev-vdW-DF2, 29 differences between them of over 0.2 eV (0.87 on average) were 58% off, and 86% had the right sign. So rev-vdW-DF2 missed our pass mark (0.2 eV and 25%, with differences under 50% off and 85% right in sign). RPBE met it. Trends between faces are barely tested. No measured case had a halogen, a precursor or a large ligand, or was on Mo or a silicide.", "A random 162 steps were searched again on PET-MAD alone, about three times as hard and from another seed. In rev-vdW-DF2 its top was over 0.1 eV lower (about 14% of a typical barrier) in 24, and that much higher in 11. Only 10 of the lower ones were converged saddles that lead to the products, and those were at most 0.5 eV lower.", "As a test of the program alone, VASP made r²SCAN+rVV10 single points on the same structures for 1099 steps of smaller fragments without spin. Its barriers differed from our DFT code's by a mean 0.004 eV (0.6% of their mean size), and by at most 0.03."], "outcome": "The top is a saddle that was converged on DFT's forces, with a negative curvature along its mode. DFT relaxations from its two sides gave the structures before and after it. Those could stop at 0.05 eV/Å, so either may be a shelf and no true minimum.", "top_above_the_reactants_eV": {"rev-vdW-DF2": 2.55, "r²SCAN+rVV10": 2.5, "optB88-vdW": 2.59, "RPBE": 2.67, "range": "0.17 eV, 7% of their mean size (0.09 eV without RPBE)"}, "top_above_the_free_molecule_eV": {"rev-vdW-DF2": 2.34, "r²SCAN+rVV10": 2.28, "optB88-vdW": 2.32, "RPBE": 2.78, "range": "0.50 eV, 21% of their mean size (0.06 eV without RPBE)", "signs": "agree"}, "reaction_energy_eV": {"rev-vdW-DF2": 0.07, "r²SCAN+rVV10": -0.06, "optB88-vdW": 0.16, "RPBE": 0.37, "range": "0.43 eV, 261% of their mean size (0.22 eV without RPBE)", "signs": "differ"}, "rates": {"about": "By transition-state theory, at kT/h over the highest in free energy of the top and the two sides, with no tunnelling, diffusion or count of equivalent paths. Where two fragments meet, a constant is per site, and is to be multiplied by both coverages. The adsorbate's atoms vibrate harmonically on a rigid slab, with imaginary modes and those under 50 cm⁻¹ raised to that, which understates the entropy of what is loosely bound.", "°C": [200, 300, 400], "forward": {"rev-vdW-DF2_zero_point_change_to_the_top_eV": -0.16, "rev-vdW-DF2_prefactor_over_the_top_at_300_°C_per_s": "8.3e+11", "log10_rate_constant_per_s": {"rev-vdW-DF2": [-13.6, -9.1, -5.9], "r²SCAN+rVV10": [-13.0, -8.6, -5.5], "optB88-vdW": [-14.0, -9.4, -6.1], "RPBE": [-14.9, -10.2, -6.8], "range": [1.9, 1.6, 1.3], "range_without_RPBE": [1.0, 0.8, 0.6]}}, "backward": {"rev-vdW-DF2_zero_point_change_to_the_top_eV": -0.06, "rev-vdW-DF2_prefactor_over_the_top_at_300_°C_per_s": "9.8e+13", "log10_rate_constant_per_s": {"rev-vdW-DF2": [-12.0, -7.4, -4.1], "r²SCAN+rVV10": [-12.8, -8.0, -4.7], "optB88-vdW": [-11.4, -6.9, -3.7], "RPBE": [-10.0, -5.7, -2.7], "range": [2.8, 2.3, 2.0], "range_without_RPBE": [1.4, 1.1, 1.0]}}, "from_the_gas": {"about": "Of an ideal gas that is trapped at every collision, and then either leaves or takes this step, on 15 sites a nm².", "collisions_per_site_and_s_at_10_Pa": [15000.0, 13000.0, 12000.0], "log10_chance_per_collision": {"rev-vdW-DF2": [-25.6, -21.2, -18.1], "r²SCAN+rVV10": [-25.0, -20.7, -17.7], "optB88-vdW": [-25.3, -21.0, -18.0], "RPBE": [-30.3, -25.2, -21.5], "range": [5.3, 4.5, 3.8], "range_without_RPBE": [0.6, 0.5, 0.4]}}}, "in_rev-vdW-DF2": {"apart": {"C2H6*": "no bond to the slab", "CH3*": "C to 1 Si"}, "along_the_path": {"before": {"eV_against_the_top_on_the_structures_mesh": -2.48, "parting_C1–C5_Å": 1.53, "bonded": "no bond to the slab"}, "top": {"eV_against_the_top_on_the_structures_mesh": 0.0, "parting_C1–C5_Å": 2.33, "bonded": "C to 1 Si"}, "after": {"eV_against_the_top_on_the_structures_mesh": -2.49, "parting_C1–C5_Å": 3.91, "bonded": "C to 1 Si (×2)"}}, "at_the_top": {"bonds_to_the_slab_Å": {"C1–Si(s)": [2.11]}, "own_bonds_Å": {"C1–H2": 1.09, "C1–H3": 1.09, "C1–H4": 1.11, "C5–H6": 1.09, "C5–H7": 1.09, "C5–H8": 1.09}, "bader_charge_e": -0.29, "bader_charges_e": {"C1": -0.47, "H2": 0.07, "H3": 0.07, "H4": 0.01, "C5": -0.09, "H6": 0.04, "H7": 0.04, "H8": 0.04}, "work_function_eV": {"clean": 4.68, "with_it": 4.27}, "moment_of_the_cell_μB": 0.39, "largest_move_of_a_slab_atom_Å": 0.12, "wavenumbers_cm-1": "714i 41 69 107 172 198 212 243 532 546 827 854 871 1010 1266 1347 1373 1376 2749 3011 3033 3131 3170 3176", "structure_Å": "C1 0.00 0.00 1.57; H2 -0.89 0.46 2.00; H3 0.40 -0.88 2.08; H4 0.78 0.71 1.22; C5 0.93 0.94 3.49; H6 0.38 0.40 4.25; H7 1.97 0.66 3.33; H8 0.67 1.99 3.32; Si(s) -0.88 -1.05 -0.02"}}, "notes": ["In RPBE the reactant lies above the free molecule at this structure, so that method's rates here mean little.", "No barrier was sought between the gas and its adsorbed state."], "run_times": ["a search for a fragment's poses with the learned potential PET-MAD (80 atoms): 214 s on 16 vCPUs (AMD EPYC).", "a search for a step's saddles with the learned potential PET-MAD (80 atoms): 1,756 s on 16 vCPUs (AMD EPYC).", "rev-vdW-DF2 search for a saddle and its ends in our DFT code, with the learned potential PET-MAD choosing the steps, 3 runs (80 atoms): 758 to 1,273 s each on 16 vCPUs (AMD EPYC).", "rev-vdW-DF2 relaxation of a slab in our DFT code (72 atoms): 25 s on 16 vCPUs (AMD EPYC).", "rev-vdW-DF2 single point on a slab in our DFT code, with a search for lower electronic states, 4 runs (72 to 80 atoms): 14 to 492 s each on 16 vCPUs (AMD EPYC).", "r²SCAN+rVV10 single point on a slab in our DFT code, with a search for lower electronic states, 3 runs (72 to 80 atoms): 85 to 434 s each on 16 vCPUs (AMD EPYC).", "optB88-vdW single point on a slab in our DFT code, with a search for lower electronic states, 3 runs (72 to 80 atoms): 27 to 250 s each on 16 vCPUs (AMD EPYC).", "RPBE single point on a slab in our DFT code, with a search for lower electronic states, 3 runs (72 to 80 atoms): 19 to 175 s each on 16 vCPUs (AMD EPYC).", "searches for saddles and their ends with a learned potential, and not DFT (80 atoms): 23 s on one shared H100.", "rev-vdW-DF2 force constants of an adsorbate by finite differences in our DFT code, 4 runs (80 atoms): 344 to 637 s each on 16 vCPUs (AMD EPYC)."]}